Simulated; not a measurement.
{"formula": "MgBi2", "space_group": "Cmcm", "property": "orbital make-up of the electronic states", "method": {"name": "r²SCAN+rVV10, with Löwdin's projections of the states", "program": "our DFT code", "known_error": "In our tests on 61 crystals, our DFT code and VASP agreed within 0.05 eV on a centre and 1 point on a share nine times in ten, but another choice of orbitals often changes a share by 10 to 60% of itself, and typically moves a centre by 0.1 eV, or by 0.3 for an early metal's d and 0.7 for a metal's p."}, "notes": ["Our DFT code projects the states on free atoms' orbitals, made orthogonal by Löwdin's method, and our own script averages over energy, so counts and shares are approximate.", "A shell's centre is the mean energy of the middle 80% of its filled states, over all its element's atoms, and its marks are the means around their 10% and 90% points. Its count includes its share of the bonds, so a formally empty shell has one too.", "Energies are from the Fermi level, and states are counted down to −17 eV. A shell may have gaps between its marks, so its centre is a mean and needn't be a level. Weight in a distant band can pull a mark far out, and the centre too.", "Densities of states are of both spins, and are converged to about 5%, except beside narrow peaks and in dips. Those at the Fermi level are averaged over about 0.1 eV, so beside a steep edge they take in its tail.", "The rest of the states lies in shells that aren't named, such as most elements' outer s, or in no orbital, as between the atoms. Most metals' empty p shells aren't projected on, so their neighbours' counts and shares take in part of that weight.", "These states are calculated without spin–orbit coupling, which would split Bi 6p."], "caution": "The crystal's structure or ground state is in some doubt; see the notes after the results.", "values": {"filled_shells": {"Bi 6s": {"electrons_per_atom": 1.9, "centre_eV": -10.97, "lower_mark_eV": -12.5, "upper_mark_eV": -6.6}, "Bi 6p": {"electrons_per_atom": 3.6, "centre_eV": -2.69, "lower_mark_eV": -5.8, "upper_mark_eV": -0.7}}, "states_at_the_fermi_level_per_eV_per_atom": 0.41, "mean_states_per_eV_per_atom_in_ranges_from_the_fermi_level": {"−1.5 to 0 eV": 0.45, "−0.3 to 0 eV": 0.41, "0 to 0.3 eV": 0.39, "0 to 1.5 eV": 0.49}, "shares_at_the_fermi_level_percent": {"Bi 6p": 85, "Bi 6s": 3, "the rest": 12}, "states_at_the_fermi_level_per_eV_per_atom_of_its_element": {"Bi 6s": 0.018, "Bi 6p": 0.52}}, "structure": {"cell": {"a": 11.926, "b": 5.429, "c": 5.415}, "sites": [["Mg", "4c", 0, 0.1969, 0.25], ["Bi", "8g", 0.1306, 0.7016, 0.25]], "relaxed_in": "r²SCAN+rVV10", "starting_structure": "a calculated one from the Alexandria database"}, "ground_state": {"method": "r²SCAN+rVV10", "program": "our DFT code", "energy_above_hull_meV_per_atom": 133, "magnetic_order": "none"}, "notes_on_the_results": {"notes": ["Within 1.5 eV of the Fermi level the density of states, per eV and atom and averaged over about 0.1 eV, is highest (0.62) at +1.25 eV. Within 1.5 eV of the Fermi level it is lowest (0.36) at −0.70 eV.", "The remaining notes are on the crystal's structure and ground state.", "Another structure of this formula, one from the Materials Project in space group C2/m, lies 23 meV per atom below the crystal."]}, "run_times": {"this_property": ["Our DFT code, r²SCAN+rVV10 single point with density of states (6 atoms, 7×7×7 k-mesh, 2,028-point k-mesh for the density of states): 21 s on 16 vCPUs (Intel Xeon)."]}}